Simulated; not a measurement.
{"formula": "Ba8IrPd3", "space_group": "C222", "property": "Mössbauer parameters", "of": {"nucleus": "193Ir"}, "method": {"name": "r²SCAN", "program": "dft", "known_error": "These runs use's own PAW data, which differ from the ground state's."}, "notes": ["Spin–orbit coupling is left out, which can move the gradients at and beside Ir. In our tests it moved some heavy elements' by next to nothing, and Bi's in Bi₂Se₃ by over half."], "values": {"sites": {"Ir": {"isomer_shift_mm_per_s": 3.16, "quadrupole_splitting_mm_per_s": 0.36, "Vzz_1e21_V_per_m2": 2.32, "asymmetry": 0.15, "Vzz_axis": "along c"}}}, "structure": {"cell": {"a": 9.061, "b": 13.179, "c": 9.105}, "sites": [["Ba", "4g", 0, 0.2309, 0], ["Ba", "4h", 0, 0.2412, 0.5], ["Ba", "8l", 0.2328, 0.0101, 0.2404], ["Ir", "2a", 0, 0, 0], ["Pd", "2d", 0, 0, 0.5], ["Pd", "4k", 0.25, 0.25, 0.2542]], "relaxed_in": "r²SCAN", "starting_structure": "a calculated one from the Alexandria database"}, "ground_state": {"method": "r²SCAN", "program": "dft", "energy_above_hull_meV_per_atom": 15, "magnetic_order": "none"}, "notes_on_the_results": {"notes": ["The parameters are for atoms at rest. Velocities are for the γ ray of 73 keV. The splitting has the sign of eQVzz, for the ground level's tabulated quadrupole moment Q of +751 mb (Stone, IAEA, INDC(NDS)-0833, 2021).", "By Löwdin's projections in the DFT code, Ir's d orbitals hold 8.37 electrons, and dxy + dx²−y² − (dxz + dyz)/2 − dz² is +0.01, with z along the axis of Vzz. These counts move charge from anions to cations, so they compare only between sites with like neighbours, and to about 0.03 electron. A positive imbalance makes Vzz more positive, but uneven p orbitals, which aren't counted, often outweigh it.", "The isomer shift is against Ir metal, from the density at the nucleus by a straight line that is fitted to the measured shifts of 7 sites. So few sites make the known error itself unsure, and five of them are complex ions, which we calculated in salts of our own choice."]}, "run_times": {"this_property": ["r²SCAN single point with electric field gradients (12 atoms, 384 k-points): 2.3 min on 4 vCPUs (Intel Xeon).", "r²SCAN single point with electric field gradients on a coarser k-mesh as a check (12 atoms, 180 k-points): 55 s on 4 vCPUs (Intel Xeon).", "r²SCAN single point (12 atoms, 180 k-points): 31 s on 16 vCPUs (AMD EPYC).", "Together these used 21 vCPU-minutes."]}}